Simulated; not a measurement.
{"formula": "AgAs15", "space_group": "P-1", "property": "refractive index and optical absorption", "method": {"name": "r²SCAN+rVV10 by independent particles, moved to HSE06's gap, without excitons, local fields, phonons or spin–orbit coupling", "program": "dft", "known_error": "In our tests on 54 crystals with direct gaps over 1.2 eV, it missed the refractive index measured below the gap by 3% on average, while Abbe numbers were about a quarter too high, and absorption near the edge was often only half the measured."}, "notes": ["Local fields would lower the index and the absorption most for light polarised perpendicular to its layers. In our tests on four layered semiconductors, that index less the one within the layers was 0.2 to 0.6 too high, so a large birefringence may be half the real one, and a small one many times too small or of the wrong sign.", "The onsets share the error of HSE06's gap. In our tests on 80 compounds of Cu or Ag, HSE06 missed the measured gap by 0.35 eV on average, and was usually too narrow."], "caution": "The crystal's structure or ground state is in some doubt; see the notes after the results.", "structure": {"cell": {"a": 7.294, "b": 9.621, "c": 11.849, "alpha": 100.77, "beta": 100.16, "gamma": 103.02}, "sites": [["Ag", "2i", 0.1924, 0.2875, 0.0147], ["As", "2i", 0.0286, 0.8417, 0.8521], ["As", "2i", 0.0717, 0.4476, 0.7337], ["As", "2i", 0.1133, 0.6505, 0.1314], ["As", "2i", 0.1239, 0.235, 0.359], ["As", "2i", 0.1713, 0.8244, 0.5684], ["As", "2i", 0.1852, 0.0826, 0.6442], ["As", "2i", 0.1758, 0.5001, 0.4099], ["As", "2i", 0.255, 0.6874, 0.8602], ["As", "2i", 0.2657, 0.0859, 0.8553], ["As", "2i", 0.2637, 0.8866, 0.2731], ["As", "2i", 0.388, 0.5484, 0.1298], ["As", "2i", 0.4248, 0.7699, 0.7145], ["As", "2i", 0.4348, 0.997, 0.1397], ["As", "2i", 0.4741, 0.5656, 0.3386], ["As", "2i", 0.4869, 0.1705, 0.5864]], "relaxed_in": "r²SCAN+rVV10", "starting_structure": "a guess, made by putting other elements into another crystal's structure, and relaxing or resizing it with learned potentials"}, "values": {"refractive_index_at_long_wavelengths": 3.65, "electronic_permittivity": 13.3, "refractive_index_at_589_nm": 4.19, "refractive_index_at_589_nm_by_polarisation": {"at 42° from c": 4.07, "at 23° from a": 4.24, "at 23° from b": 4.25}, "birefringence_at_long_wavelengths": 0.477, "birefringence_at_589_nm": 0.175, "abbe_number": null, "onset_of_direct_absorption_at_1_per_μm_eV": 1.36, "onset_above_band_gap_eV": 0.38, "onset_of_direct_absorption_at_10_per_μm_eV": 1.77, "direct_absorption_at_589_nm_per_μm": 23, "efficiency_of_an_ideal_solar_cell_0.5_μm_thick_by_direct_absorption_percent": 21.5}, "ground_state": {"method": "r²SCAN+rVV10", "program": "dft", "energy_above_hull_meV_per_atom": 24, "magnetic_order": "none"}, "notes_on_the_results": {"notes": ["Every transition is moved up by 0.32 eV, which makes the least direct gap 1.33 eV, as in HSE06. The band gap in HSE06 is 0.98 eV, and without phonons nothing is absorbed between the two.", "The transition across r²SCAN+rVV10's least direct gap, at Γ, is weak: its Kane energy 2|p|²/m is 0.12 eV, as a mean over polarisations. The first transition at that point whose mean Kane energy is 1 eV or more lies 1.04 eV higher.", "Some polarisation reaches 1 per μm at 1.34 eV, and at 1.52 eV all of them do, a spread of 0.17 eV. The first polarisation lies at 46° from c and the last at 42° from a, 87° apart.", "Up to 8 eV, the mean ε₂, smoothed by 0.1 eV, has a peak of 17 at 4.2 eV.", "Light of 589 nm lies above the direct gap, so the index there is the real part of a complex one, which we haven't tested and which can change fast with the wavelength. The mean index doesn't rise from 656 nm to 486, where it is 4.48 and 4.18, so it has no Abbe number.", "Sunlight (AM1.5G) offers 49.5 mA/cm² above the band gap of 0.98 eV, of which a film 500 nm thick on a mirror, with no reflection at its front, absorbs 34.3 by direct transitions. With only the radiative loss of a perfect absorber with that gap, a film's efficiency would be 21.5%. With so indirect a gap a real film also absorbs with a phonon's help, as silicon does, and could be far more efficient.", "The remaining notes are on the crystal's structure and ground state.", "At its size, the gap in r²SCAN+rVV10 is typically 20 to 40% too narrow, by our tests, and can be under half the real one."]}, "run_times": {"this_property": ["HSE06 single point with band energies (32 atoms, 12 k-points, bands at 10 k-points): 2.2 min on 32 vCPUs (Intel Xeon).", "r²SCAN+rVV10 single point with independent-particle optics (32 atoms, 56 k-points, 386 bands, k·p interpolation between the k-points): 4.3 min on 16 vCPUs (Intel Xeon).", "r²SCAN+rVV10 single point with independent-particle optics (32 atoms, 56 k-points, 1 k-point for the optics, 47 empty bands): 2.1 min on 16 vCPUs (Intel Xeon).", "Together these used 2.9 vCPU-hours."]}}